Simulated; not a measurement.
{"formula": "KIO3", "space_group": "R3c", "property": "Bader charges", "method": {"name": "r²SCAN, with Bader's analysis of the density", "program": "our DFT code", "known_error": "In our tests on over 100 crystals, our DFT code's and VASP's mean charges of an element differed by 0.01 e in the median, and by about 0.3 e at most, in perchlorates, where our DFT code's match a calculation with all the electrons."}, "notes": ["A Bader charge is not an oxidation state: in a salt it's usually smaller, and in an alloy it also counts how the atoms share the space.", "Our own script averages the atoms' charges, and gives any maximum of the density on a bond between two like atoms of a non-metal or metalloid to those atoms.", "The values leave out spin–orbit coupling.", "The remaining notes are on the crystal's structure and ground state.", "The gap in r²SCAN is typically 20 to 30% too narrow, by our tests.", "With spin–orbit coupling a gap in r²SCAN is usually too narrow, so it needn't be nearer the real one than the gap without."], "structure": {"cell": {"a": 6.295, "c": 15.536}, "sites": [["K", "6a", 0, 0, 0], ["I", "6a", 0, 0, 0.2496], ["O", "18b", 0.047, 0.4632, 0.4711]], "relaxed_in": "r²SCAN", "starting_structure": "a calculated one from the Materials Project"}, "values": {"mean_charges_e": {"K": 0.89, "I": 2.67, "O": -1.19}, "mean_basin_volumes_Å3": {"K": 20.3, "I": 15.9, "O": 17.5}}, "ground_state": {"method": "r²SCAN", "program": "our DFT code", "energy_above_hull_meV_per_atom": 0, "magnetic_order": "none"}, "run_times": {"this_property": ["Our DFT code, r²SCAN single point with Bader charges (10 atoms, 6×6×6 k-mesh): 16 s on 4 vCPUs (AMD EPYC)."]}}